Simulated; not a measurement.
{"formula": "KTmMnTe3", "space_group": "Cmcm", "property": "electric field gradients and quadrupole couplings", "method": {"name": "r²SCAN+rVV10", "program": "our DFT code", "known_error": "In our tests on 74 crystals, none a known magnet or with a U, 83 quadrupole couplings lay typically 10% from the measured ones, but small ones can be far off, and in four salts with nearly degenerate d orbitals Fe's Mössbauer splittings were mostly 1.6 to 3 times too large."}, "notes": ["The gradients are for atoms at rest. Vzz is the tensor's principal value of largest size. A coupling is the size of eQVzz/h, for the isotope's tabulated quadrupole moment Q (Stone, IAEA, INDC(NDS)-0833, 2021). A site's number counts its element's sites in the structure's order.", "Spin–orbit coupling is left out, which can move the gradients at and beside Te. In our tests it moved some heavy elements' by next to nothing, and Bi's in Bi₂Se₃ by over half.", "The gradients are those of the magnetic state, whose order, uneven filling of the orbitals or slight distortion can give a site a gradient or an asymmetry that the structure's symmetry forbids. Where it makes a site's atoms differ, the largest is given. An NQR line leaves out the hyperfine field of that order, which would split it.", "Any hyperfine field from the 4f moments of Tm is left out.", "The remaining notes are on the crystal's structure and ground state.", "Tm is calculated as trivalent, with its 4f electrons held in the core, so their moment and levels are left out. Its PAW file is pslibrary's, regenerated with an added f projector that was set by agreement with VASP.", "Tm's empty 4f level may really lie below the conduction band, and narrow the gap.", "Without a U, the gap in r²SCAN+rVV10 of a compound with moments on an open d shell can be several times too narrow.", "With spin–orbit coupling a gap in r²SCAN+rVV10 is usually too narrow, so it needn't be nearer the real one than the gap without.", "The ground state's values with spin–orbit coupling are our DFT code's without it, plus the changes that VASP finds in r²SCAN, since our DFT code can't add it with our PAW files that hold 4f electrons in the core.", "r²SCAN+rVV10 can choose the wrong magnetic order, or give one to a crystal that really has none."], "caution": "Some of these results are doubtful; see the notes after them.", "values": {"sites": {"K": {"Vzz_1e21_V_per_m2": 0.156, "asymmetry": 0.91, "isotope": "39K", "quadrupole_coupling_size_MHz": 0.227, "highest_NQR_line_MHz": 0.128}, "Tm": {"Vzz_1e21_V_per_m2": null}, "Mn": {"Vzz_1e21_V_per_m2": -2.17, "asymmetry": 0.5, "Vzz_axis": "along c", "isotope": "55Mn", "quadrupole_coupling_size_MHz": 17.3, "highest_NQR_line_MHz": 4.98}, "Te1": {"Vzz_1e21_V_per_m2": 4.05, "asymmetry": 0.49}, "Te2": {"Vzz_1e21_V_per_m2": 7.97, "asymmetry": 0.34}}}, "structure": {"cell": {"a": 4.352, "b": 15.429, "c": 11.503}, "sites": [["K", "4c", 0, 0.2497, 0.25], ["Tm", "4a", 0, 0, 0], ["Mn", "4c", 0, 0.5365, 0.25], ["Te", "4c", 0, 0.9295, 0.25], ["Te", "8f", 0, 0.368, 0.5556]], "relaxed_in": "r²SCAN+rVV10", "starting_structure": "a calculated one from the Open Quantum Materials Database"}, "ground_state": {"method": "r²SCAN+rVV10", "program": "our DFT code", "energy_above_hull_meV_per_atom": 1, "magnetic_order_without_4f_moments": "antiferromagnetic"}, "notes_on_the_results": {"notes": ["In 10²¹ V/m², Vzz comes out as +7.0 (asymmetry 0.06) at Tm. That isn't given as a value, since the 4f electrons are frozen as a round shell, which leaves out their own gradient.", "By Löwdin's projections, Mn's d orbitals hold 5.43 electrons, and dxy + dx²−y² − (dxz + dyz)/2 − dz² is −0.02, with z along the axis of Vzz. These counts move charge from anions to cations, so they compare only between sites with like neighbours, and to about 0.03 electron. A positive imbalance makes Vzz more positive, but uneven p orbitals, which aren't counted, often outweigh it.", "Where the asymmetry is near 1, Vzz's sign and axis say little.", "The remaining notes are on the crystal's structure and ground state.", "The ground state's band edges weren't searched for again with spin–orbit coupling, so its gap with that may be too wide."]}, "run_times": {"this_property": ["Our DFT code, r²SCAN+rVV10 single point with electric field gradients (24 atoms, 60 k-points, spin-polarised): 37 s on 16 vCPUs (AMD EPYC).", "Our DFT code, r²SCAN+rVV10 single point (24 atoms, 60 k-points, spin-polarised): 64 s on 16 vCPUs (AMD EPYC).", "Together these used 27 vCPU-minutes."]}}